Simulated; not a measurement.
{"film": "amorphous In–Ga–Zn oxide (In:Ga:Zn = 3:1:2)", "defect": "one added H", "method": "Plane-wave PAW DFT in VASP 6.6.1, with the potentials In_d, Ga_d_GW, Zn, O and H, at 450 eV, in a periodic amorphous cell of about 72 metal atoms, made self-consistent at the one k-point (¼, ¼, ¼). Each run begins with a rough one in PBEsol, which in a charged cell gives a BRMIX warning, as it starts from neutral atoms. Every run is a single point at a structure that r²SCAN relaxed in our DFT code, in a cell that a learned potential had quenched. A defect's structure is a minimum from a search about one site. It needn't be the lowest there, nor its charge the stable one. The cell has one defect for about 100 O, and a uniform background cancels any charge. Its O are matched to the perfect film's by the least movement, which also names any vacant site, and a distance from the defect is from the nearest of that site and its H. r²SCAN and LAK are meta-GGAs, and HSE06 is a screened hybrid. A quadrupole coupling, as NMR sees it, is C_Q = eQV_zz/h, where V_zz is the largest principal value in size of the electric field gradient at the nucleus, with the atoms at rest and no spin. η is that tensor's asymmetry, from 0 to 1, and near 1 the sign of C_Q means little. Q is 2.85783 for ²H, −25.58 for ¹⁷O, 772 for ¹¹⁵In, 107 for ⁷¹Ga and 122 for ⁶⁷Zn, in mb (Pyykkö, Mol. Phys. 116, 1328, 2018), the last good to 8%. The cores are frozen, so their polarisation is left out. The atoms described are any H, any hydroxyl's O, the nearest metal to any H on metal and, where electrons are trapped, the nearby metal or pair of metals whose spheres gain most s electrons in r²SCAN. Beside an H, those must also match the metals that hold the electrons in our DFT code. If that leaves no O or no metal, the most changed one is added, which is that within 4 Å whose 1s level the defect moves most, up or down. In, Ga and Zn count as bonded to O within 2.65, 2.35 and 2.5 Å, and to H within 2.45, 2.2 and 2.25, and H to O within 1.3.", "film's_making": "The film is modelled by 7 cubic, periodic and stoichiometric cells of 168 atoms, with no surface and no hydrogen of their own. A learned potential cooled each from a melt, at 10 K/ps from 1,900 to 700 K, at no pressure. 1 more of this film's cells was dropped for beginning to crystallise. r²SCAN relaxed the cells to zero pressure, though a cube keeps a shear stress of about 1 GPa, and aged them: it put a vacancy (neutral, and +2) or a proton at each O, or a hydride beside each metal atom, relaxed, undid that and relaxed again, and kept any form that was over 0.04 eV lower with no O–O or metal–metal bond. A wider search can still find lower ones. A sputtered or ALD film isn't made so, and its structure may differ.", "known_errors": "Against PySCF's r²SCAN with all electrons in 11 small molecules, the gradients at In, Ga and Zn were on average 10 to 12% too small with the usual potentials, and 2 to 4% with semicore ones, which free the next s and p shells. With either they were about 4% too small at O, and 3% too large at H. In four cells of amorphous InGaZnO₄, semicore potentials raised In's by 10%, Ga's by 9% and Zn's by 4%. No value here is corrected for that. In five defects' cells with the usual potentials, a cutoff of 600 eV or four k-points moved an element's in r²SCAN by under 1% on average. No larger cell was tried, and no second code has repeated a film.", "lab_check": "Against seven measured couplings of Zn, Ga and O in crystalline oxides and hydroxides, r²SCAN's median miss was 20%, which misses our bar of 15%, LAK's 20% and HSE06's 18%. r²SCAN's were 20 to 26% too small at three Ga, 43% at the one Zn, and up to 17% too large at three O. With semicore potentials, which we tried afterwards, its median miss was 18%. We found none at In or H, or in a film.", "series": "Quadrupole couplings: added H atoms in amorphous In–Ga–Zn oxide (In:Ga:Zn = 3:1:2)", "cell": {"name": "cell 7, site 112", "atoms_with_no_defect": "In36 Ga12 Zn24 O96", "side_Å": 12.89, "film's_density_g/cm³": 6.19}, "charge": "+1", "hydrogen_is": "a hydroxyl", "atoms_within_4_Å_of_the_defect_or_described_below,_by_their_numbers_in_this_cell,_xyz_in_Å": "H 168: 0.00 0.00 0.00; O 93: 0.05 0.06 1.00; O 112: 0.21 -0.51 -1.52; O 75: -2.24 1.05 -0.25; In 11: 2.10 0.63 1.19; Ga 37: -0.07 -2.32 -0.93; O 104: 1.49 2.06 -0.41; In 1: -1.52 1.17 1.81; In 22: -1.81 -0.13 -2.04; Zn 62: 0.14 -1.75 2.15; O 146: -1.89 -2.00 -0.61; O 90: 0.81 -2.76 0.59; O 84: 2.87 -0.82 -0.37; O 92: 1.86 -0.97 2.61; In 3: 0.82 2.21 -2.45; In 19: 2.10 -1.02 -2.51; O 160: -1.64 -1.04 2.86; Zn 49: -1.83 2.86 -0.88; O 88: -1.26 1.92 -2.69; O 109: -1.24 3.24 1.14; In 7: -2.64 -2.32 1.47; Zn 61: 2.73 -2.60 0.66; O 139: 1.45 2.54 2.48; O 131: 0.83 -2.88 -2.49; In 32: 0.71 3.83 0.68", "nuclei": [{"nucleus": "²H of atom 168", "is": "a hydroxyl's H", "neighbours_(and_how_many_O_each_metal_has)": "nearest O at 1.005 and 1.62 Å; its O has In at 2.08 Å (6 O), In at 2.13 Å (6 O), Zn at 2.15 Å (5 O)", "C_Q_MHz": {"r²SCAN": 0.18, "LAK": 0.177, "HSE06": 0.18}, "η": {"r²SCAN": 0.03, "LAK": 0.03, "HSE06": 0.03}}, {"nucleus": "¹⁷O of atom 93", "is": "a hydroxyl's O", "neighbours_(and_how_many_O_each_metal_has)": "In at 2.08 Å (6 O), In at 2.13 Å (6 O), Zn at 2.15 Å (5 O); H at 1.005 Å", "from_the_defect_Å": 1.01, "in_the_perfect_film": "Zn at 2.04 Å (5 O), In at 2.06 Å (6 O), In at 2.13 Å (6 O), Ga at 2.25 Å (5 O)", "moved_from_there_Å": 0.27, "in_the_perfect_film_in_r²SCAN": {"C_Q_MHz": 4.28, "η": 0.69}, "C_Q_MHz": {"r²SCAN": -4.28, "LAK": -4.57, "HSE06": -4.27}, "η": {"r²SCAN": 0.6, "LAK": 0.51, "HSE06": 0.64}}, {"nucleus": "⁷¹Ga of atom 37", "is": "the most changed metal within 4 Å", "neighbours": "O at 1.82, 1.87, 1.88, 1.93 and 2.21 Å; nearest metal Ga at 2.97 Å", "from_the_defect_Å": 2.5, "in_the_perfect_film": "O at 1.83, 1.87, 1.89, 2.02 and 2.25 Å; nearest metal In at 2.91 Å", "moved_from_there_Å": 0.64, "in_the_perfect_film_in_r²SCAN": {"C_Q_MHz": -23.7, "η": 0.81}, "C_Q_MHz": {"r²SCAN": 18.5, "LAK": 18.8, "HSE06": 19.1}, "η": {"r²SCAN": 0.12, "LAK": 0.12, "HSE06": 0.13}}], "other_atoms_within_4_Å": {"columns": "the atom (and its neighbours), its distance from the defect in Å, C_Q in MHz in the perfect film in r²SCAN, the same here in r²SCAN, LAK and HSE06, and η here in r²SCAN", "rows": ["O 112 (In2Ga, was In3Ga) 1.62 4.64 2.66 2.49 2.84 0.53", "O 75 (In2Zn2) 2.48 1.54 1.59 1.47 1.69 0.37", "In 11 (6 O) 2.49 209 -191 -188 -199 0.80", "O 104 (In4) 2.58 -2.00 -2.30 -2.16 -2.38 0.70", "In 1 (6 O) 2.64 -346 -299 -297 -313 0.44", "In 22 (6 O) 2.73 244 171 171 182 0.56", "Zn 62 (5 O) 2.78 15.4 25.5 26.1 25.9 0.20", "O 146 (In2Ga2) 2.82 2.30 -1.76 -1.68 -1.88 0.77", "O 90 (InGaZn2) 2.94 -2.63 -2.98 -2.93 -3.05 0.83", "O 84 (In3Zn) 3.00 -2.16 -2.43 -2.35 -2.59 0.07", "O 92 (InGaZn) 3.35 4.40 4.67 4.38 4.86 0.46", "In 3 (5 O) 3.41 234 207 204 218 0.66", "In 19 (6 O) 3.43 75 112 112 117 0.31", "O 160 (In2GaZn) 3.45 -2.60 -2.75 -2.63 -2.83 0.44", "Zn 49 (5 O) 3.51 -16.0 -16.1 -16.4 -16.5 0.87", "O 88 (In3Zn) 3.54 -3.02 -2.58 -2.50 -2.69 0.67", "O 109 (In3Zn) 3.66 -2.20 -2.02 -1.92 -2.18 0.94", "In 7 (6 O) 3.81 293 276 274 290 0.86", "Zn 61 (4 O) 3.83 -20.3 -18.3 -18.7 -18.9 1.00", "O 139 (In2Zn2) 3.84 -2.36 -2.33 -2.20 -2.37 0.24", "O 131 (InGa2Zn) 3.89 -3.20 2.95 2.79 3.11 0.57", "In 32 (6 O) 3.96 -282 -265 -264 -279 0.46"]}, "run_times": ["r²SCAN ground state, with core levels and field gradients, in VASP, 2 runs (168 to 169 atoms): 563 to 721 s each on 16 vCPUs (AMD EPYC).", "LAK ground state, with core levels and field gradients, in VASP (169 atoms): 489 s on 16 vCPUs (AMD EPYC).", "HSE06 ground state, with core levels and field gradients, in VASP (169 atoms): 3,679 s on 16 vCPUs (AMD EPYC)."]}